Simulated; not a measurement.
{"formula": "NaMo3Se3", "space_group": "P6_3/m", "property": "surface energy and work function", "of": {"face": "(1 0 -1 0)", "termination": "Se, with Na at 0.37 Å beneath it as cut"}, "method": {"name": "r²SCAN on a slab", "program": "dft", "known_error": "In our r²SCAN tests, work functions were 0.2 eV too low on average and up to 0.7 (37 faces of 16 crystals), and five elements' mean surface energies within 21% of measurement; compounds' are untested."}, "notes": ["The surface stress is rough: in our test on one face of a metal, it went from 0.8 to 1.9 N/m with the mesh and the thickness.", "The cut breaks 15.2 Na–Se (3.24 to 3.52 Å) bonds per nm², for the two new faces together.", "The slab is bare and stoichiometric. A learned potential (PET-OMat) chose its cut and starting positions, from which r²SCAN relaxed it. A reconstruction may have been missed, and no other thickness was tried."], "caution": "Some of these results are doubtful; see the notes after them.", "values": {"surface_energy_J_per_m2": 0.15, "work_function_eV": 3.68, "tensile_surface_stress_averaged_over_directions_N_per_m": 0.0, "outer_atoms_move_out_from_slab_middle_A": {"Se": -0.01}}, "structure": {"cell": {"a": 8.782, "c": 4.48}, "sites": [["Na", "2c", "1/3", "2/3", 0.25], ["Mo", "6h", 0.0452, 0.1913, 0.25], ["Se", "6h", 0.382, 0.2923, 0.25]], "relaxed_in": "r²SCAN", "starting_structure": "a calculated one from the Materials Project", "slab": {"atoms": 28, "thickness_A": 15.2, "surface_cell": {"a": 4.48, "b": 8.78, "gamma": 90.0}}}, "ground_state": {"method": "r²SCAN", "program": "dft", "energy_above_hull_meV_per_atom": 0, "magnetic_order": "none"}, "notes_on_the_results": {"notes": ["The surface energy is so low that long-range dispersion forces, which r²SCAN lacks, may add much to it.", "The atoms of so soft a crystal can stay where the learned potential left them, with forces under the limit, so the outer atoms' moves are unsure.", "The remaining notes are on the crystal's structure and ground state.", "The ground state's bands, in r²SCAN, touch or overlap only slightly, and that functional can close a real gap."]}, "run_times": {"this_property": ["The learned potential PET-OMat, first guess at the structure, which DFT may not use (14 atoms): 15 s on 4 vCPUs (AMD EPYC).", "The learned potential PET-OMat, screening and relaxations of candidate slabs, 3 runs (at most 128 atoms): from 70 s (1 face) to 5.9 min (15 faces) on 16 vCPUs (AMD EPYC), summing to 9.2 min.", "r²SCAN relaxation in a fixed cell, 3 runs (cell with vacuum): from 37 s (28 atoms, 45 k-points, 5 steps) to 2.1 min (56 atoms, 18 k-points, 6 steps) on 16 vCPUs (AMD EPYC), summing to 3.8 min.", "r²SCAN single point, 6 runs: from 25 s (14 atoms, 780 k-points) to 1.8 min (56 atoms, 39 k-points, cell with vacuum) on 16 vCPUs, summing to 5.2 min.", "r²SCAN single point with band energies, 2 runs (cell with vacuum): 46 s (28 atoms, 91 k-points, bands at 26 k-points) and 93 s (42 atoms, 52 k-points, bands at 21 k-points) on 16 vCPUs (AMD EPYC).", "Together these used 5.5 vCPU-hours.", "These runs were for 3 cuts of its faces together."]}}